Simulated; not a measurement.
{"material": "amorphous SiO₂/largely crystalline HfO₂ with an oxide layer of 75% Nd and 25% Sr", "family": "dipole layers between amorphous silica and largely crystalline hafnia", "design": {"dopant": "Nd", "codopant": "Sr", "share": 25}, "added_cations_1e14_per_cm2": {"Nd": 5.44, "Sr": 1.81}, "method": "Learned potentials made this structure. NEP89 quenched the two films, and PET-MAD relaxed them, and then, with every mass set to 25 u, melted the middle of the stack at 5000 K, held it at 3200 K for 4.5 ps, cooled it to 1400 K in 9 ps and then to 100 K, and relaxed it. r²SCAN in our DFT code at 500 eV (PAW, Γ point, dipole correction) then relaxed it for up to 12 steps, towards 0.12 eV/Å. Atoms tagged 0 stayed where the potentials put them, and those tagged 2 moved as one body. The undoped stacks' and crystalline oxides' values were calculated beforehand in our DFT code, with the same PAW files. A threshold shift is the vacuum step of a blank, which is the same stack with a layer of HfO₂, less this stack's. The learned potential is poor for open 4f shells, so it melted La in place of Nd, and only the DFT relaxation tells the two apart. There Nd is trivalent, with its 4f electrons held in the core, so their levels are left out of the gap.", "check_against_measurements": "This method missed its check: for six elements, differences between mean shifts were 0.32 V off, where 0.25 was allowed and predicting no change gives 0.44. That supports a large change's direction, and not its size. The other quantities are unchecked. No measured shift was compared for Nd. Measured with Sr alone, in other stacks: the most negative of five caps of unknown dose (Kirsch et al., Applied Physics Letters, 2008), whose shifts were 0.25 to 0.6 V in size (Sivasubramani et al., VLSI Symposium 2007).", "limits": "There is no silicon channel, gate metal or fixed charge, and the layer was put at the interface by hand. The potentials have no explicit long-range electrostatics. PET-MAD's energies favour large dipoles more than r²SCAN's do, so it probably exaggerates differences between layers. The slab's free faces can set its gap. The melt's height is fixed by an assumed volume for each oxide, which the added thickness mostly repeats.", "note": "This is one small glass. Its step scatters from glass to glass by 0.6 to 1.2 V, depending on the layer, so only the mean of many is a prediction. A state's shares are as our DFT code divides it among the atoms, and another division would give other shares.", "caution": "Some of these results are doubtful; see the notes after them.", "zero_of_the_shifts": "The blank only adds HfO₂ to HfO₂, which should shift nothing, yet its vacuum step lies 0.26 ± 0.05 V from that of the stack with no layer, for an unknown cause. So the zero of these shifts is unsure by about that much, and those from the blank were mostly more negative than the measured ones.", "threshold_shift_of_all_cells_V": {"mean": -0.916, "standard_error": 0.079, "cells": 127, "mean_from_the_stack_with_no_layer": -0.652}, "r2SCAN": {"vacuum_step_hafnia_less_silica_eV": -1.08, "slab_gap_eV": 4.2, "highest_filled_state_shares": {"Si": 0.04, "O": 0.95, "Hf": 0.0, "Sr": 0.0, "Nd": 0.01}, "lowest_empty_state_shares": {"Si": 0.0, "O": 0.4, "Hf": 0.58, "Sr": 0.0, "Nd": 0.02}, "threshold_shift_V": -0.464, "largest_force_left_eV_per_angstrom": 0.525, "dopants": {"Nd": {"effective_coordination_number": 5.42, "oxygen_bond_angstrom": 2.397, "share_of_its_oxygens_on_Si": 0.36, "share_of_its_oxygens_on_Hf": 0.68}, "Sr": {"effective_coordination_number": 4.14, "oxygen_bond_angstrom": 2.462, "share_of_its_oxygens_on_Si": 0.22, "share_of_its_oxygens_on_Hf": 0.67}}, "Si_O_Si_bridges": 44, "oxygens_on_one_Si": 8, "O_O_bonds": 0}, "structure_from_the_learned_potentials": {"cell_angstrom": [10.5, 10.5, 29.0], "elements": "Si O Si Si Si O O O O Si O O Si O O O O O Si O O Si O O Si Si O Si O Si O O O O Si O O Si O Si O O O Si Si O Si Si Si O Si O O O Si O O O O O O O O Si O O O O O Si O O Hf O Hf O O O O O O Hf O O O Hf Hf O Hf O O Hf Hf Hf O O Hf O Hf O O Hf Hf Hf O Hf O O O Hf O O Hf Hf Hf O O O O O O Hf O O Hf O O O O O O O O O O Hf O O Hf Hf O O O O Sr O Nd O Nd Nd O Sr Nd O O O O O O O O Nd Nd", "tags": "0000100111000100000111001101100111011011100001101100001110011011110010002212121222122121222221112111211221222211221221211221112222211111121111111111111111111111111", "positions_angstrom": [[8.664, 9.329, 6.13], [10.185, 8.838, 6.069], [7.684, 6.596, 5.983], [7.259, 2.282, 8.409], [10.498, 0.623, 13.104], [2.057, 10.131, 6.051], [5.978, 1.662, 7.615], [2.951, 5.47, 11.314], [4.834, 7.073, 11.996], [2.805, 2.404, 8.991], [9.453, 3.037, 5.136], [3.985, 9.291, 7.526], [4.941, 5.082, 6.156], [10.165, 10.458, 9.592], [10.035, 4.465, 7.385], [1.264, 8.725, 8.114], [8.048, 9.364, 7.65], [1.68, 3.224, 8.182], [7.469, 8.053, 8.449], [3.983, 0.97, 11.934], [3.697, 7.268, 9.452], [1.59, 8.64, 12.435], [6.226, 5.941, 5.64], [8.746, 0.332, 5.519], [5.312, 4.341, 9.039], [4.136, 6.332, 10.721], [8.416, 2.32, 7.293], [9.312, 1.17, 10.324], [4.219, 3.168, 9.167], [5.539, 1.998, 6.069], [4.389, 0.881, 5.799], [8.756, 5.332, 10.41], [7.702, 7.825, 10.076], [7.816, 1.31, 9.646], [3.386, 0.126, 6.84], [2.267, 2.185, 10.504], [0.631, 4.89, 9.851], [2.026, 5.938, 6.003], [9.292, 0.781, 11.946], [4.306, 9.882, 11.704], [6.806, 3.708, 8.955], [6.88, 1.986, 5.146], [7.811, 8.13, 5.381], [4.512, 8.522, 8.827], [0.859, 4.606, 8.299], [3.179, 3.183, 13.057], [2.735, 2.024, 12.063], [1.22, 8.806, 6.493], [9.977, 4.283, 10.812], [5.367, 5.329, 10.283], [9.922, 4.499, 5.756], [8.8, 5.603, 5.361], [1.813, 5.718, 7.604], [5.887, 7.891, 8.308], [8.992, 6.927, 10.638], [9.798, 2.726, 10.322], [5.736, 9.698, 12.406], [4.932, 5.23, 7.759], [3.539, 5.602, 5.538], [1.405, 8.966, 10.844], [1.392, 7.174, 13.073], [0.9, 5.006, 5.24], [4.492, 9.569, 10.106], [0.482, 8.993, 9.521], [9.121, 7.107, 12.25], [9.969, 1.071, 14.555], [4.967, 3.49, 5.845], [1.839, 7.519, 5.75], [10.1, 7.64, 9.689], [8.409, 1.913, 5.722], [7.998, 6.759, 7.597], [3.024, 1.074, 8.084], [6.204, 5.247, 22.338], [7.316, 3.497, 22.048], [5.606, 0.053, 19.538], [10.037, 10.494, 21.85], [2.728, 7.573, 19.251], [7.647, 1.748, 23.862], [3.133, 9.14, 12.61], [4.838, 1.744, 23.814], [10.036, 3.49, 21.846], [3.54, 10.494, 23.437], [3.498, 5.154, 18.982], [2.068, 10.493, 22.045], [7.318, 10.499, 22.048], [5.847, 5.328, 16.258], [0.953, 1.744, 22.327], [7.491, 9.49, 14.42], [0.954, 8.744, 22.33], [2.396, 8.745, 23.86], [2.395, 1.747, 23.853], [8.792, 3.494, 23.435], [0.954, 5.243, 22.328], [10.289, 3.402, 19.547], [6.159, 1.84, 20.247], [7.575, 5.972, 17.141], [6.205, 8.748, 22.336], [3.77, 0.661, 19.448], [0.562, 7.036, 19.585], [5.829, 3.455, 17.998], [4.788, 10.497, 21.854], [4.521, 6.651, 19.795], [2.897, 6.602, 17.324], [8.792, 10.496, 23.437], [7.649, 5.245, 23.864], [4.996, 2.094, 16.502], [10.09, 1.745, 23.806], [4.839, 5.246, 23.812], [2.066, 6.994, 22.046], [6.202, 1.747, 22.337], [9.596, 4.455, 15.321], [1.497, 5.015, 14.647], [3.541, 6.993, 23.438], [3.538, 3.494, 23.437], [9.566, 0.072, 19.646], [10.035, 6.993, 21.846], [4.838, 8.744, 23.81], [5.745, 8.48, 19.993], [2.395, 5.244, 23.858], [9.733, 7.028, 15.427], [5.046, 0.758, 15.057], [8.794, 6.994, 23.438], [7.648, 8.75, 23.863], [8.771, 1.999, 19.614], [7.062, 3.557, 19.507], [0.805, 5.13, 20.232], [4.787, 6.994, 21.853], [10.09, 5.242, 23.803], [4.787, 3.494, 21.854], [2.067, 3.496, 22.041], [10.09, 8.739, 23.806], [6.147, 5.284, 20.214], [5.298, 6.925, 17.928], [7.387, 8.742, 16.983], [1.01, 1.844, 20.108], [7.334, 7.715, 18.563], [7.898, 9.598, 19.46], [7.316, 6.998, 22.053], [10.407, 5.877, 13.841], [9.544, 5.525, 17.0], [3.823, 5.347, 16.131], [5.704, 0.443, 17.605], [0.58, 8.963, 20.171], [3.163, 8.386, 16.563], [2.154, 9.917, 18.311], [1.357, 1.423, 12.76], [3.474, 5.455, 13.501], [8.693, 4.511, 18.918], [6.842, 7.746, 12.904], [9.316, 9.337, 15.764], [3.113, 2.311, 17.041], [6.711, 1.122, 13.412], [3.312, 2.921, 19.531], [0.343, 3.736, 17.651], [10.24, 4.434, 12.384], [5.875, 3.544, 15.351], [0.905, 6.452, 17.621], [10.278, 10.378, 17.827], [5.842, 6.686, 14.801], [0.45, 9.547, 13.238], [9.26, 7.17, 18.762], [1.019, 2.974, 15.531], [5.379, 9.131, 15.837]]}, "structure_after_r2SCAN": {"cell_angstrom": [10.5, 10.5, 29.0], "elements": "Si O Si Si Si O O O O Si O O Si O O O O O Si O O Si O O Si Si O Si O Si O O O O Si O O Si O Si O O O Si Si O Si Si Si O Si O O O Si O O O O O O O O Si O O O O O Si O O Hf O Hf O O O O O O Hf O O O Hf Hf O Hf O O Hf Hf Hf O O Hf O Hf O O Hf Hf Hf O Hf O O O Hf O O Hf Hf Hf O O O O O O Hf O O Hf O O O O O O O O O O Hf O O Hf Hf O O O O Sr O Nd O Nd Nd O Sr Nd O O O O O O O O Nd Nd", "tags": "0000100111000100000111001101100111011011100001101100001110011011110010002212121222122121222221112111211221222211221221211221112222211111121111111111111111111111111", "positions_angstrom": [[8.664, 9.329, 6.13], [10.185, 8.838, 6.069], [7.684, 6.596, 5.983], [7.259, 2.282, 8.409], [10.49, 0.652, 13.011], [2.057, 10.131, 6.051], [5.978, 1.662, 7.615], [2.978, 5.353, 11.158], [4.69, 7.172, 11.866], [2.814, 2.414, 8.984], [9.453, 3.037, 5.136], [3.985, 9.291, 7.526], [4.941, 5.082, 6.156], [10.159, 10.506, 9.447], [10.035, 4.465, 7.385], [1.264, 8.725, 8.114], [8.048, 9.364, 7.65], [1.68, 3.224, 8.182], [7.469, 8.053, 8.449], [4.007, 1.121, 11.836], [3.66, 7.261, 9.359], [1.633, 8.757, 12.351], [6.226, 5.941, 5.64], [8.746, 0.332, 5.519], [5.324, 4.348, 9.038], [4.099, 6.324, 10.616], [8.416, 2.32, 7.293], [9.33, 1.194, 10.218], [4.235, 3.167, 9.177], [5.539, 1.998, 6.069], [4.389, 0.881, 5.799], [8.765, 5.344, 10.345], [7.711, 7.827, 10.07], [7.796, 1.306, 9.64], [3.386, 0.126, 6.84], [2.225, 2.25, 10.487], [0.638, 4.93, 9.837], [2.026, 5.938, 6.003], [9.337, 0.777, 11.819], [4.296, 10.02, 11.614], [6.818, 3.708, 8.963], [6.88, 1.986, 5.146], [7.811, 8.13, 5.381], [4.512, 8.522, 8.827], [0.859, 4.606, 8.299], [3.005, 3.264, 13.141], [2.722, 2.121, 12.038], [1.22, 8.806, 6.493], [9.978, 4.288, 10.753], [5.412, 5.382, 10.247], [9.922, 4.499, 5.756], [8.8, 5.603, 5.361], [1.813, 5.718, 7.604], [5.887, 7.891, 8.308], [9.01, 6.928, 10.597], [9.788, 2.752, 10.207], [5.767, 9.776, 12.17], [4.932, 5.23, 7.759], [3.539, 5.602, 5.538], [1.421, 9.153, 10.786], [1.444, 7.238, 12.827], [0.9, 5.006, 5.24], [4.395, 9.621, 10.034], [0.483, 9.052, 9.486], [9.092, 7.09, 12.208], [9.877, 1.142, 14.401], [4.967, 3.49, 5.845], [1.839, 7.519, 5.75], [10.126, 7.693, 9.719], [8.409, 1.913, 5.722], [7.998, 6.759, 7.597], [3.024, 1.074, 8.084], [6.093, 5.329, 21.857], [7.204, 3.579, 21.567], [5.229, 0.186, 19.15], [9.926, 10.576, 21.369], [2.668, 7.648, 18.702], [7.535, 1.83, 23.381], [3.14, 9.325, 12.576], [4.726, 1.826, 23.333], [9.925, 3.572, 21.365], [3.428, 10.576, 22.956], [3.406, 5.23, 18.527], [1.956, 10.575, 21.564], [7.206, 10.581, 21.567], [5.851, 5.337, 15.878], [0.841, 1.826, 21.846], [7.43, 9.474, 14.105], [0.843, 8.826, 21.849], [2.284, 8.827, 23.379], [2.284, 1.829, 23.372], [8.681, 3.576, 22.954], [0.843, 5.325, 21.847], [10.12, 3.438, 19.145], [6.018, 1.882, 19.753], [7.506, 6.159, 16.69], [6.094, 8.83, 21.855], [3.437, 0.809, 18.985], [0.526, 7.111, 19.144], [5.778, 3.508, 17.467], [4.677, 10.579, 21.373], [4.446, 6.728, 19.301], [2.804, 6.59, 16.805], [8.68, 10.578, 22.956], [7.537, 5.327, 23.383], [4.927, 2.165, 15.975], [9.978, 1.827, 23.325], [4.727, 5.328, 23.332], [1.955, 7.076, 21.565], [6.09, 1.829, 21.856], [9.622, 4.556, 15.031], [1.527, 5.352, 14.601], [3.429, 7.075, 22.957], [3.426, 3.576, 22.956], [9.529, 0.139, 19.231], [9.924, 7.075, 21.365], [4.727, 8.826, 23.329], [5.608, 8.624, 19.538], [2.284, 5.326, 23.378], [9.66, 7.17, 15.132], [5.117, 0.794, 14.623], [8.683, 7.077, 22.957], [7.537, 8.833, 23.382], [8.611, 2.036, 19.18], [6.927, 3.579, 19.024], [0.67, 5.188, 19.762], [4.676, 7.077, 21.372], [9.979, 5.324, 23.322], [4.676, 3.576, 21.374], [1.956, 3.578, 21.56], [9.979, 8.822, 23.325], [6.1, 5.368, 19.711], [5.241, 7.022, 17.481], [7.33, 8.924, 16.694], [0.808, 1.872, 19.673], [7.282, 7.817, 18.227], [8.014, 9.463, 19.196], [7.205, 7.08, 21.572], [10.391, 6.03, 13.641], [9.434, 5.672, 16.665], [3.855, 5.243, 15.812], [5.399, 0.485, 17.189], [0.546, 9.046, 19.696], [3.14, 8.335, 15.985], [2.059, 9.928, 17.674], [1.344, 1.475, 12.735], [3.471, 5.582, 13.36], [8.592, 4.435, 18.26], [6.78, 7.795, 12.654], [9.226, 9.422, 15.465], [2.995, 2.34, 16.392], [6.865, 1.172, 13.109], [2.8, 3.031, 18.654], [0.596, 3.59, 17.401], [10.25, 4.397, 12.324], [5.92, 3.602, 14.864], [0.828, 6.5, 17.208], [10.2, 10.403, 17.385], [5.729, 6.721, 14.431], [0.45, 9.586, 13.193], [9.198, 7.128, 18.37], [1.079, 3.125, 15.062], [5.376, 9.197, 15.506]]}, "notes_on_the_results": {"known_limit": "Where our DFT code holds a lanthanide's 4f shell in the core, it uses pslibrary's PAW files with an added f projector. That projector was set by agreement with VASP, so a repeat in VASP isn't wholly independent. "}, "run_times": ["melt and quench of 2 cells with the learned potential PET-MAD, 64 runs (163 atoms): 2,033 to 6,012 s each on 4 vCPUs (AMD EPYC, Intel Xeon).", "r²SCAN relaxation in our DFT code, 127 runs (163 atoms): 137 to 803 s each on 16 vCPUs (AMD EPYC, Intel Xeon).", "HSE06 single point in our DFT code, 4 runs (163 atoms): 498 to 912 s each on 16 vCPUs (AMD EPYC, Intel Xeon)."]}